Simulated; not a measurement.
{"formula": "Sc4FeZn", "space_group": "C2/c", "property": "magnetic moments under pressure", "method": {"name": "r²SCAN, from cells of slightly less and more volume with the shape and atoms relaxed, at 0 K", "program": "dft", "known_error": "In our tests of r²SCAN on three strongly magnetic metals, the net moment's fall with pressure was within 12% of the measured one in two of them, but three times too small in YFe₂, and in 29 crystals whose d ln m/d ln V was 1 or more, another meta-GGA found no magnetic order in half, and typically differed by a factor of two in the rest."}, "notes": ["The remaining notes are on the crystal's structure and ground state.", "r²SCAN puts the magnetic metals Cr, Fe and Co too low in energy beside many of their compounds, so one that has been made can seem unstable, most of all where that element is among its competing phases.", "r²SCAN can give a metal moments that are too large, or that the real one lacks, and can choose the wrong order."], "caution": "Some of these results are doubtful; see the notes after them.", "values": {"log_moment_slope_with_log_volume": 0.92, "hydrostatic_bulk_modulus_GPa": 61.9}, "structure": {"cell": {"a": 7.939, "b": 11.758, "c": 5.532, "beta": 107.2}, "sites": [["Sc", "8f", 0.1039, 0.1752, 0.0463], ["Sc", "8f", 0.2128, 0.4207, 0.39], ["Fe", "4e", 0, 0.0015, 0.25], ["Zn", "4e", 0, 0.6266, 0.25]], "relaxed_in": "r²SCAN", "starting_structure": "a calculated one from the Alexandria database"}, "ground_state": {"method": "r²SCAN", "program": "dft", "energy_above_hull_meV_per_atom": 96, "magnetic_order": "antiferromagnetic"}, "notes_on_the_results": {"notes": ["With 2% less and more volume (steps of 0.02 in ln V), and the shape and atoms relaxed, in the same magnetic order, the pressure changes by +1.29 and −1.19 GPa, which is a bulk modulus of 61.9 GPa. Each 1% of volume changes a by 0.33%, b by 0.36% and c by 0.30%, and the angles too.", "The integral of the spin density's size, which is 0.78 μB per atom, changes by −1.93% when squeezed and by +1.74% when stretched, so d ln m/d ln V is 0.92.", "In this method a strain lowers the structure's energy, so it is mechanically unstable, and these results are for it with its symmetry kept."]}, "run_times": {"this_property": ["r²SCAN relaxation in a fixed cell, 7 runs (24 atoms, 216 k-points, spin-polarised): from 1.9 min (2 steps) to 7.7 min (4 steps) on 16 vCPUs (Intel Xeon), summing to 28 min."]}}